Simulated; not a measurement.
{"formula": "Sr4CaFe2O6S2", "space_group": "P-4m2", "property": "orbital make-up of the electronic states", "method": {"name": "r²SCAN, with Löwdin's projections of the states", "program": "our DFT code", "known_error": "In our tests on 61 crystals, our DFT code and VASP agreed within 0.05 eV on a centre and 1 point on a share nine times in ten, but another choice of orbitals often changes a share by 10 to 60% of itself, and typically moves a centre by 0.1 eV, or by 0.3 for an early metal's d and 0.7 for a metal's p."}, "notes": ["Our DFT code projects the states on free atoms' orbitals, made orthogonal by Löwdin's method, and our own script averages over energy, so counts and shares are approximate.", "A shell's centre is the mean energy of the middle 80% of its filled states, over all its element's atoms, and its marks are the means around their 10% and 90% points. Its count includes its share of the bonds, so a formally empty shell has one too.", "What a shell has below the lowest energy that is counted, as in the 2s bands of N, O and F, is left out, so its count can be short.", "Energies are from the valence-band top, and states are counted down to −12 eV. A shell may have gaps between its marks, so its centre is a mean and needn't be a level. Weight in a distant band can pull a mark far out, and the centre too.", "The shares of the highest filled and the lowest empty state are means over any states that are degenerate with them. Those within 0.3 eV can differ, since a flatter band nearby can outweigh that state.", "The rest of the states lies in shells that aren't named, such as most elements' outer s, or in no orbital, as between the atoms. Most metals' empty p shells aren't projected on, so their neighbours' counts and shares take in part of that weight.", "The empty d shells of Sr and Ca are projected on for the shares, and not for the counts.", "The d shells of Sr and Ca are wide enough to take in part of the neighbours' states, so their weight in the filled states can be too high.", "The remaining notes are on the crystal's structure and ground state.", "r²SCAN can choose the wrong magnetic order, or give one to a crystal that really has none."], "caution": "The crystal's structure or ground state is in some doubt; see the notes after the results.", "values": {"filled_shells": {"Fe 3d": {"electrons_per_atom": 5.9, "centre_eV": -3.92, "lower_mark_eV": -5.6, "upper_mark_eV": -0.8}, "O 2p": {"electrons_per_atom": 5.3, "centre_eV": -2.78, "lower_mark_eV": -5.1, "upper_mark_eV": -1.1}, "S 3p": {"electrons_per_atom": 5.4, "centre_eV": -1.64, "lower_mark_eV": -2.5, "upper_mark_eV": -0.8}}, "shares_within_0.3_eV_of_the_valence_band_top_percent": {"O 2p": 49, "Fe 3d": 44, "S 3p": 1, "Sr 4d": 1, "the rest": 5}, "shares_within_0.3_eV_of_the_conduction_band_bottom_percent": {"Fe 3d": 82, "O 2p": 13, "Sr 4d": 3, "the rest": 2}, "shares_of_the_highest_filled_state_percent": {"O 2p": 55, "Fe 3d": 41, "the rest": 3}, "shares_of_the_lowest_empty_state_percent": {"Fe 3d": 82, "O 2p": 13, "Sr 4d": 4, "the rest": 1}}, "structure": {"cell": {"a": 3.898, "c": 16.733}, "sites": [["Sr", "2g", 0, 0.5, 0.2047], ["Sr", "2g", 0, 0.5, 0.4173], ["Ca", "1a", 0, 0, 0], ["Fe", "2g", 0, 0.5, 0.6775], ["O", "2e", 0, 0, 0.3021], ["O", "2f", 0.5, 0.5, 0.3023], ["O", "2g", 0, 0.5, 0.5643], ["S", "2g", 0, 0.5, 0.8877]], "relaxed_in": "r²SCAN", "starting_structure": "a calculated one from the Alexandria database"}, "ground_state": {"method": "r²SCAN", "program": "our DFT code", "energy_above_hull_meV_per_atom": 61, "magnetic_order": "antiferromagnetic"}, "notes_on_the_results": {"notes": ["The remaining notes are on the crystal's structure and ground state.", "Without a U, the gap in r²SCAN of a compound with moments on an open d shell can be several times too narrow."]}, "run_times": {"this_property": ["Our DFT code, r²SCAN single point with density of states, 2 runs (30 atoms, 75 k-points, 400-point k-mesh for the density of states, spin-polarised): 5.3 to 5.5 min each on 16 vCPUs (AMD EPYC).", "Of these, the runs added for the analysis of the shells (methods run: r²SCAN) used 88 vCPU-minutes.", "Of these, the runs added for the analysis of the band edges (methods run: r²SCAN) used 85 vCPU-minutes.", "A calculation may also rest on runs that weren't added for it."]}}